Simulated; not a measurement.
{"formula": "RbBr", "space_group": "Pm-3m", "property": "infrared spectrum", "method": {"name": "r²SCAN+rVV10, from the harmonic vibrations at Γ and the Born charges, with the response to a field in r²SCAN", "program": "dft", "known_error": "In our tests of r²SCAN on 200 measured infrared and Raman lines of 41 crystals, half of the frequencies were within 1.6% and nine in ten within 7%, soft ones worst, but no intensity was compared with a measurement."}, "notes": ["By symmetry, the optical modes are T1u, seen in infrared spectra alone.", "The lines are at their harmonic, transverse frequencies. Stability away from Γ wasn't calculated. Intensities are areas, averaged over directions and for a mole of the formula as it's written. A relative one has the largest as 100. Only the main shares of the kinetic energy are given.", "The remaining notes are on the crystal's structure and ground state.", "The gap of a halide in r²SCAN+rVV10 is typically 25 to 35% too narrow, by our tests."], "values": {"infrared_active_lines": 1, "strongest_line_cm-1": 86, "its_intensity_km_per_mol": 104, "total_intensity_km_per_mol": 104, "highest_polar_longitudinal_frequency_cm-1": 129, "lines": [{"frequency_cm-1": 86, "symmetry": "T1u", "relative_intensity": 100, "raman_active": false, "kinetic_energy": "Br 52%, Rb 48%"}]}, "measured": ["Measured on RbBr (Fm-3m): zone-centre LO phonon 127 cm⁻¹ (infrared reflectivity oscillator fit).", "Measured on RbBr (Fm-3m): zone-centre LO phonon 129 cm⁻¹ (at 77 or 295 K)."], "structure": {"cell": {"a": 4.076}, "sites": [["Rb", "1a", 0, 0, 0], ["Br", "1b", 0.5, 0.5, 0.5]], "relaxed_in": "r²SCAN+rVV10", "starting_structure": "a calculated one from the Materials Project"}, "ground_state": {"method": "r²SCAN+rVV10", "program": "dft", "energy_above_hull_meV_per_atom": 0, "magnetic_order": "none"}, "notes_on_the_results": {"notes": ["The Born charges, as means over directions and each element's atoms, are 1.21 for Rb and −1.21 for Br. A flat surface's strongest phonon polariton, at which the permittivity is −1, lies at 119 cm⁻¹."]}, "run_times": {"this_property": ["r²SCAN+rVV10 finite-difference Γ-point phonons with their ground state (2 atoms, 128 k-points): 14 s on 4 vCPUs (Intel Xeon).", "r²SCAN DFPT permittivity and Born charges with their ground state (2 atoms, 128 k-points, further k-points of its own for the field's response): 11 s on 4 vCPUs (Intel Xeon).", "Together these used 1.7 vCPU-minutes."]}}